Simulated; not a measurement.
{"capacitor": "A film of polar (Pca2₁) HfO₂ (111), 6 cation planes thick, at the polar bulk's lattice, between Ru(0001) electrodes", "model": "It's a periodic stack at 0 K, which starts as one domain with abrupt, coherent interfaces, though the search may move their outermost anions. One slab of the electrode joins the film's top to the next image's bottom, which shorts the capacitor. The cell's area is 44.9 Å², each plane has 4 of the film's cations, and the electrodes are strained onto it. Unless a change is named, the film starts stoichiometric, with each face ending in a whole plane of O, one for each outermost cation. Its polar axis is at about 55° to its normal. Polarisation is counted from the cubic fluorite's, with every O kept between its two planes of cations.", "method": "Plane-wave PAW DFT in VASP 6.6.1 at 520 eV, with 4 irreducible k-points, Gaussian smearing of 0.15 eV and no spin. For each face the learned potential PET-MAD proposed structures, from a basin-hopping search of the registry and the outermost atoms' places, at one orientation of the electrode. Where it found several low ones, they were ranked by three DFT steps each, in a film of 4 cation planes whose middle was held as in the bulk. The whole stack's atoms and its third cell vector were then relaxed in r²SCAN+rVV10, with PET-MAD proposing the steps. Every other method is a single point on that structure. A barrier is the distance from the Fermi level to the film's band edge, extrapolated to its outermost cations along the straight line of the electrostatic potential at its middle's atoms, whose slope is the field. In a polar (001) fluorite that line is fitted with a tail from each face, which falls to 31% a plane, so its field is the one that the middle would have without the faces' distortions. r²SCAN+rVV10's edges are those of a crystal that repeats the film's middle, on a Γ-centred mesh and without spin–orbit coupling. Each other method's edges are those, moved by its difference from r²SCAN+rVV10 in the bulk. r²SCAN+rVV10, PBEsol, LDA and RPBE, whose gaps are too small, are each self-consistent in the whole stack, as is TASK, whose gap is wider. The values with HSE06's edges keep r²SCAN+rVV10's potential and Fermi level in the stack. The polarisation is the Berry phase of the crystal that repeats the middle, and the displacement field adds the electrons' response to the film's field, by PBEsol's optical permittivity. A layer's offset is null where it lacks a fifth or more of the bulk's anions. A contact is a pair within 1.2 times the sum of its covalent radii, and isn't a bond where anions lie between two metals.", "known_errors": "These ideal interfaces miss our marks against measured ones, which are rough, oxidised and full of defects. Our 52 barriers with HSE06's edges are a mean of 0.6 eV (28%) off, counting three that we couldn't calculate as wholly wrong, and their changes between electrodes 0.47 eV (94%), with 71% of signs right. In GaN the Fermi level always came out too near the valence band, by up to 1.2 eV. In our own tests, HSE06 in the whole stack differed from its edges alone by a mean of 0.15 eV, and by up to 0.7 (25%). An electrode twice as thick moved two stacks' barriers by up to 0.07 eV (3%), and Quantum ESPRESSO matched VASP's PBEsol barriers to a mean of 0.01 eV (under 1%). The barriers' changes on switching also miss our mark. Eight are a mean of 0.7 eV (130%) from measured ones, which is worse than guessing no change. SrRuO₃'s screening length on BaTiO₃ is 2.1 and 3.4 times two measured ones. An electrode twice as thick moved two stacks' changes by 0.05 eV (14 and 10%). Faces of nearly the same energy can have very different barriers, and the search can miss a lower one. Between HfO₂, Hf₀.₅Zr₀.₅O₂ and ZrO₂ on one electrode, beyond the usual shift between those films, 30% of the barriers differed by over 0.25 eV (14% of their mean), and the worst by 2.5 eV, which can reverse the change on switching. So such a difference may come from the face that was found, and not from the film or electrode.", "numerical_checks": "The relaxation took 5 DFT points, and left a largest force of 0.019 eV/Å. A single point with spin ended with no moment over 0.05 µB. A finer k-mesh moves PBEsol's barriers by up to 0.012 eV (0.3% of its gap), and the voltage across the film from 0.180 to 0.177 V (by 2%).", "the_film's_bulk": {"lattice": "stress-free", "atoms_in_its_cell": 12, "that_cell's_r²SCAN+rVV10_edges_A": [5.221, 5.012, 5.035], "angles_deg": [90.0, 90.0, 90.0], "gaps_eV": {"r²SCAN+rVV10": 4.95, "PBEsol": 4.36, "LDA": 4.28, "RPBE": 4.54, "TASK": 5.82, "HSE06": 6.12}, "the_polar_phase's_r²SCAN+rVV10_polarisation_across_the_film_uC_per_cm2": 32.0, "its_PBEsol_optical_permittivity": 5.09}, "the_electrodes": {"crystal": "hcp Ru", "face": "Ru(0001)", "r²SCAN+rVV10_bulk_a_b_c_A": [2.699, 2.699, 4.255], "principal_strains_to_fit_the_film_percent": [2.1, -0.5], "atomic_planes": 6, "atoms_in_its_first_plane": {"Ru": 7}}, "on_switching": {"about": "The downward state is the upward one inverted. Each polarity has its own lowest interfaces, so these include any change in their bonding or registry, which a real electrode may not follow. The effective screening length is ε₀ times the barrier's change over the displacement field's, and is negative where that bonding outweighs the imperfect screening.", "either_electrode": {"electron_barrier_with_the_polarisation_pointing_away_less_towards_it_eV": {"r²SCAN+rVV10": -0.21, "PBEsol": -0.18, "LDA": -0.18, "RPBE": -0.19, "TASK": -0.22, "the_methods_agree_in_sign": "yes", "PBEsol_on_a_finer_k-mesh": -0.18}, "r²SCAN+rVV10_effective_screening_length_A": -0.026}}, "polarised_upwards": {"outcome": "It stays polar, with 108% of the bulk's polarisation across its middle.", "between_the_outermost_cation_planes_A": 14.68, "barriers_at_the_bottom_and_top_eV": {"HSE06's edges on r²SCAN+rVV10's line-up": {"for_electrons": [2.54, 2.75], "for_holes": [3.58, 3.37]}, "r²SCAN+rVV10": {"for_electrons": [2.12, 2.32], "for_holes": [2.83, 2.62]}, "PBEsol": {"for_electrons": [1.82, 2.0], "for_holes": [2.54, 2.36]}, "LDA": {"for_electrons": [1.75, 1.93], "for_holes": [2.53, 2.35]}, "RPBE": {"for_electrons": [1.96, 2.14], "for_holes": [2.59, 2.4]}, "TASK": {"for_electrons": [2.61, 2.84], "for_holes": [3.21, 2.98]}, "PBEsol_on_a_finer_k-mesh": {"for_electrons": [1.83, 2.01], "for_holes": [2.53, 2.35]}}, "upward_field_in_the_film_MV_per_cm": {"r²SCAN+rVV10": 1.4, "PBEsol": 1.2, "LDA": 1.2, "RPBE": 1.3, "TASK": 1.5}, "r²SCAN+rVV10_in_the_middle": {"upward_polarisation_of_its_structure_at_no_field_uC_per_cm2": 34.6, "upward_displacement_field_uC_per_cm2": 35.2, "strain_across_the_film_percent": 0.0}, "r²SCAN+rVV10_cation_planes_from_the_bottom": {"height_A": [0.0, 2.95, 5.89, 8.82, 11.76, 14.68], "cations'_offset_above_their_layer's_anions_A": [0.16, 0.18, 0.18, 0.18, 0.18, 0.23], "that_offset_in_the_bulk_A": [0.17, 0.17, 0.17, 0.17, 0.17, 0.17], "states_at_the_Fermi_level_per_eV_and_cation": [0.11, 0.0053, 0.00027, 0.00033, 0.0063, 0.13], "nearest_phase_of_each_layer": ["polar upwards", "polar upwards", "polar upwards", "polar upwards", "polar upwards", "polar upwards, but distorted"], "cations'_mean_Bader_charge_e": [2.57, 2.66, 2.66, 2.66, 2.66, 2.51]}, "r²SCAN+rVV10_interfaces": {"bottom": {"outermost_cations_to_the_electrode's_first_plane_A": 2.9, "that_plane's_buckling_A": 0.14, "outermost_non-metals'_heights_beyond_those_cations_A": {"O": [0.72, 0.78, 0.85, 0.99]}, "contacts_from_the_film_to_the_electrode": [{"pair": "O–Ru", "per_nm2": 11.1, "shortest_and_mean_A": [1.98, 2.21]}, {"pair": "Hf–Ru", "per_nm2": 33.4, "shortest_and_mean_A": [2.97, 3.44]}], "Bader_charge_of_the_electrode's_nearer_half_e_per_nm2": 1.31, "outermost_non-metals'_mean_Bader_charges_e": {"O": -1.24}, "search": "Of 192 structures relaxed on PET-MAD, no other was distinct and low enough to try in DFT."}, "top": {"outermost_cations_to_the_electrode's_first_plane_A": 2.79, "that_plane's_buckling_A": 0.16, "outermost_non-metals'_heights_beyond_those_cations_A": {"O": [-0.27, 0.62, 0.74, 0.79]}, "contacts_from_the_film_to_the_electrode": [{"pair": "O–Ru", "per_nm2": 6.7, "shortest_and_mean_A": [2.05, 2.09]}, {"pair": "Hf–Ru", "per_nm2": 31.2, "shortest_and_mean_A": [2.96, 3.35]}], "Bader_charge_of_the_electrode's_nearer_half_e_per_nm2": -0.8, "outermost_non-metals'_mean_Bader_charges_e": {"O": -1.27}, "search": "PET-MAD relaxed 192 structures, and DFT tried 4. In J/m² over the chosen one they had 0.00, 0.03, 0.13, 0.07 in r²SCAN+rVV10, roughly, and 0.00, 0.01, 0.10, 0.20 on PET-MAD."}}, "r²SCAN+rVV10_structure": {"formula": "O48Hf24Ru42", "cell_A": [[-3.471, 6.199, 0.0], [-7.237, 0.0, 0.0], [1.085, -1.309, 30.822]], "only_these_atoms_are_printed": "those from 0.7 Å inside the outermost cations' planes to 3.7 Å outside", "atoms_x_y_z_A": "Ru -7.81 4.67 -2.96; Ru -5.78 2.92 -2.95; Ru -3.77 1.13 -2.93; Ru -6.29 0.35 -2.92; Ru -1.17 1.98 -2.90; Ru -3.25 3.81 -2.84; Ru -5.29 5.55 -2.82; O -7.79 4.45 -0.99; O -1.06 1.61 -0.85; O -5.58 1.08 -0.78; O -3.28 4.16 -0.72; O -5.45 5.30 -0.38; Hf -3.51 6.16 -0.11; Hf -5.14 3.17 -0.06; Hf -7.31 6.17 -0.02; Hf -8.89 3.21 0.19; O -3.48 1.98 0.52; O -4.99 5.49 14.13; O -8.60 3.50 14.40; Hf -6.70 4.25 14.56; Hf -3.22 4.28 14.65; Hf -1.05 1.31 14.73; Hf -4.86 1.37 14.76; O -6.50 0.12 15.30; O -2.93 1.62 15.41; O -4.99 3.38 15.46; Ru -5.89 0.38 17.37; Ru -3.11 1.34 17.44; Ru -7.26 4.87 17.46; Ru -7.82 2.27 17.49; Ru -5.22 3.17 17.49; Ru -4.63 5.76 17.51; Ru -2.56 4.01 17.54"}}, "run_times": ["r²SCAN+rVV10 relaxation of the film's bulk crystal in VASP (12 atoms): 676 s on 32 vCPUs (AMD EPYC).", "r²SCAN+rVV10, PBEsol, LDA, RPBE, TASK band edges of the film's bulk crystal in VASP (12 atoms): 71 s on 32 vCPUs (AMD EPYC).", "HSE06 band edges of the film's bulk crystal in VASP (12 atoms): 1,942 s on 32 vCPUs (AMD EPYC).", "r²SCAN+rVV10 Berry phases and PBEsol optical permittivity of the film's bulk crystal in VASP (12 atoms): 841 s on 32 vCPUs (AMD EPYC).", "r²SCAN+rVV10 relaxation of an electrode's bulk crystal in VASP (2 atoms): 217 s on 16 vCPUs (AMD EPYC).", "search for an interface's structure with the learned potential PET-MAD, 2 runs (78 atoms): 423 to 440 s each on 32 vCPUs (AMD EPYC).", "first relaxation of a capacitor with the learned potential PET-MAD, 5 runs (90 to 114 atoms): 12 to 22 s each on 8 vCPUs (AMD EPYC, Intel Xeon).", "r²SCAN+rVV10 relaxation of a capacitor in VASP, with steps from PET-MAD, 5 runs (90 to 114 atoms): 1,089 to 2,430 s each on 32 vCPUs (AMD EPYC).", "r²SCAN+rVV10 single point of a capacitor in VASP, with Bader charges by critic2 (114 atoms): 981 s on 32 vCPUs (Intel Xeon).", "PBEsol, LDA, RPBE single points of a capacitor in VASP (114 atoms): 890 s on 32 vCPUs (AMD EPYC).", "PBEsol single point of a capacitor in VASP (114 atoms): 1,226 s on 32 vCPUs (AMD EPYC).", "r²SCAN+rVV10 single point of a capacitor with spin in VASP (114 atoms): 2,853 s on 32 vCPUs (Intel Xeon).", "TASK single point of a capacitor in VASP (114 atoms): 1,049 s on 32 vCPUs (AMD EPYC).", "r²SCAN+rVV10 band edges and Berry phase of a crystal that repeats the film's middle in VASP (12 atoms): 80 s on 32 vCPUs (Intel Xeon)."]}